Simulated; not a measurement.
{"formula": "BeSnF4", "space_group": "P2_1/m", "property": "effective masses", "method": {"name": "r²SCAN+rVV10 without spin–orbit coupling or phonons, as the bare bands' conductivity masses, averaged over each edge's carriers at 300 K", "program": "The DFT code and BoltzTraP2 26.3.1", "known_error": "In our tests against HSE06 with spin–orbit coupling, r²SCAN's mean masses were 8% off for the electrons of 12 semiconductors and 13% off for the holes of nine, which were mostly too light."}, "notes": ["The layers lie in the ab plane.", "A carrier's mass is the harmonic mean over directions.", "The distance to the next band is the least at one k-point, among the states within 0.1 eV of the edge.", "Spin–orbit coupling on its heavy atoms can change the masses markedly.", "Coordinates of k are in the reciprocal axes of the conventional cell.", "The remaining notes are on the crystal's structure and ground state.", "The gap of a halide in r²SCAN+rVV10 is typically 25 to 35% too narrow, by our tests."], "structure": {"cell": {"a": 4.805, "b": 6.857, "c": 5.057, "beta": 94.58}, "sites": [["Be", "2e", 0.2317, 0.25, 0.0965], ["Sn", "2e", 0.7281, 0.25, 0.6254], ["F", "2e", 0.3494, 0.25, 0.8157], ["F", "2e", 0.9088, 0.25, 0.0338], ["F", "4f", 0.3298, 0.0708, 0.2628]], "relaxed_in": "r²SCAN+rVV10", "starting_structure": "a calculated one from the Alexandria database"}, "values": {"electron_mass_mₑ": 1.0, "electron_masses_by_direction_mₑ": {"normal to the bc plane": 0.84, "along b": 0.85, "along c": 2.0}, "electron_mass_within_layers_mₑ": 0.85, "electron_density_of_states_mass_mₑ": 1.8, "effective_density_of_conduction_states_at_300_K_per_cm3": 6e+19, "conduction_bottom_at": "zone-boundary point k = (0.5, 0.5, 0)", "distance_to_the_next_conduction_band_eV": 0.0, "hole_mass_mₑ": 2.7, "hole_masses_by_direction_mₑ": {"at 5° from c": 1.2, "along b": 4.8, "at 5° from the normal to the bc plane": 19}, "hole_mass_within_layers_mₑ": 7.1, "hole_density_of_states_mass_mₑ": 6.7, "effective_density_of_valence_states_at_300_K_per_cm3": 4.3e+20, "valence_top_at": "near k = (0, 0.17, 0.5)", "distance_to_the_next_valence_band_eV": 0.0}, "ground_state": {"method": "r²SCAN+rVV10", "program": "dft", "energy_above_hull_meV_per_atom": 10, "magnetic_order": "none"}, "notes_on_the_results": {"notes": ["Two bands meet at the conduction bottom, to within 5 meV."]}, "run_times": {"this_property": ["r²SCAN+rVV10 single point with band energies, 5 runs (12 atoms, 60 k-points): from 5 s (bands at 292 k-points) to 19 s (bands at 320 k-points) on 16 vCPUs, summing to 45 s.", "r²SCAN+rVV10 single point with band energies (12 atoms, 60 k-points, bands at 1 k-point): 9 s on 4 vCPUs (Intel Xeon).", "BoltzTraP2, band interpolation and Boltzmann transport (12 atoms, 4 bands, 604 irreducible k-points): 7 s on 4 vCPUs (AMD EPYC).", "Together these used 13 vCPU-minutes."]}}